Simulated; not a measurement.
{"formula": "Tl5I6", "space_group": "C2/m", "property": "orbital make-up of the electronic states", "method": {"name": "r²SCAN+rVV10, with Löwdin's projections of the states", "program": "our DFT code", "known_error": "In our tests on 61 crystals, our DFT code and VASP agreed within 0.05 eV on a centre and 1 point on a share nine times in ten, but another choice of orbitals often changes a share by 10 to 60% of itself, and typically moves a centre by 0.1 eV, or by 0.3 for an early metal's d and 0.7 for a metal's p."}, "notes": ["Our DFT code projects the states on free atoms' orbitals, made orthogonal by Löwdin's method, and our own script averages over energy, so counts and shares are approximate.", "A shell's centre is the mean energy of the middle 80% of its filled states, over all its element's atoms, and its marks are the means around their 10% and 90% points. Its count includes its share of the bonds, so a formally empty shell has one too.", "Energies are from the Fermi level, and states are counted down to −17 eV. A shell may have gaps between its marks, so its centre is a mean and needn't be a level. Weight in a distant band can pull a mark far out, and the centre too.", "Densities of states are of both spins, and are converged to about 5%, except beside narrow peaks and in dips. Those at the Fermi level are averaged over about 0.1 eV, so beside a steep edge they take in its tail.", "The rest of the states lies in shells that aren't named, such as most elements' outer s, or in no orbital, as between the atoms.", "These states are calculated without spin–orbit coupling, which would split I 5p and Tl 6p."], "values": {"filled_shells": {"Tl 6s": {"electrons_per_atom": 1.9, "centre_eV": -4.2, "lower_mark_eV": -5.4, "upper_mark_eV": -0.4}, "Tl 6p": {"electrons_per_atom": 1.0, "centre_eV": null, "lower_mark_eV": null, "upper_mark_eV": -1.2}, "I 5p": {"electrons_per_atom": 5.2, "centre_eV": -1.67, "lower_mark_eV": -3.7, "upper_mark_eV": -0.6}}, "states_at_the_fermi_level_per_eV_per_atom": 0.51, "mean_states_per_eV_per_atom_in_ranges_from_the_fermi_level": {"−1.5 to 0 eV": 1.02, "−0.3 to 0 eV": 0.67, "0 to 0.3 eV": 0.31, "0 to 1.5 eV": 0.061}, "shares_at_the_fermi_level_percent": {"I 5p": 64, "Tl 6s": 31, "Tl 6p": 4, "the rest": 1}, "states_at_the_fermi_level_per_eV_per_atom_of_its_element": {"Tl 6s": 0.35, "Tl 6p": 0.044, "I 5p": 0.6}}, "structure": {"cell": {"a": 8.296, "b": 14.323, "c": 8.188, "beta": 108.9}, "sites": [["Tl", "2a", 0, 0, 0], ["Tl", "4g", 0, 0.3369, 0], ["Tl", "4h", 0, 0.1654, 0.5], ["I", "4i", 0.2549, 0, 0.7377], ["I", "8j", 0.2532, 0.1663, 0.2542]], "relaxed_in": "r²SCAN+rVV10", "starting_structure": "a calculated one from the Alexandria database"}, "ground_state": {"method": "r²SCAN+rVV10", "program": "our DFT code", "energy_above_hull_meV_per_atom": 59, "magnetic_order": "none"}, "notes_on_the_results": {"notes": ["Part of Tl 6p lies far down, among the s bands, which pull its lower mark down to −12.1 eV, and can pull its centre too, which comes out at −3.69 eV, so neither is given as a value.", "Within 1.5 eV of the Fermi level the density of states, per eV and atom and averaged over about 0.1 eV, is highest (2.05) at −1.25 eV. It stays above half of that from −2.33 to −1.07 eV, which reaches beyond those 1.5 eV. Within 1.5 eV of the Fermi level it is lowest (0.000) at the upper end of that range."]}, "run_times": {"this_property": ["Our DFT code, r²SCAN+rVV10 single point with density of states (11 atoms, 5×5×5 k-mesh, 900-point k-mesh for the density of states): 46 s on 16 vCPUs (AMD EPYC)."]}}